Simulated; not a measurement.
{"formula": "Rb3Pu2ZrSe6", "space_group": "C2/m", "property": "relaxed structure and formation energy", "method": {"name": "r²SCAN+rVV10", "program": "dft", "known_error": "On compounds of Pa to Cm in our tests, with or without rVV10, it missed over 50 measured formation enthalpies by 0.07 to 0.08 eV per atom and 147 volumes by 2.2% on average."}, "notes": ["A learned potential took the relaxation's first steps, and DFT finished it. No distortion of lower symmetry was looked for, except any that an order of spins or orbitals brings, so the crystal may be unstable against one.", "The values with spin–orbit coupling rest on a further run, with no atom moved and the spins started along c. All the others leave it out. With Pa to Cm we haven't tested the coupling's effect on the formation energy against measurement, and it can differ much between functionals and between programs.", "The hull is built from a list of measured and predicted phases of these elements, in the same method. Most of those were relaxed by a learned potential and then loosely by DFT, which in a few left the potential's cell as it was.", "In our tests the cohesive energies of 22 transition metals missed by 0.4 eV per atom on average, and a compound carries its elements' errors in proportion.", "In our tests the cohesive energies of Th to Cm missed by up to 1 eV per atom.", "The density takes Pu's mass number as 244.", "The states at the Fermi level are averaged over about 0.1 eV.", "A label such as Rb1 counts that element's sites, in the structure's order.", "The formation energy is relative to bcc Rb, distorted δ-Pu (not its usual form, antiferromagnetic in r²SCAN+rVV10, unlike the real metal), ω-Zr (lower in r²SCAN+rVV10 than its usual form) and trigonal Se.", "Our list of phases has no other structure of this formula, so none was compared.", "A partly filled 5f shell has several states in r²SCAN, and a calculation can end in one that is up to 0.1 eV per atom above the lowest, with another gap and another ranking of the magnetic orders. In our tests, r²SCAN's volumes for metals with moments on plutonium ran from 6% too small to 10% too large.", "The moments on plutonium are the spins alone, without the orbital moment, which opposes the spin and is usually as large or larger. The real moments on plutonium, and their order, may be quite different, and in many such metals they vanish. With five 5f electrons plutonium's real moment is about 1 μB at most, and with six it is zero, so a larger spin here doesn't mean a larger real moment.", "Plutonium has no stable isotope, so this crystal is radioactive.", "DFT can miss strong correlation in the 5f bands of plutonium, so the real states at the Fermi level may be quite different.", "r²SCAN+rVV10 can give a metal moments that are too large, or that the real one lacks, and can choose the wrong order."], "caution": "Some of these results are doubtful; see the notes after them.", "structure": {"cell": {"a": 7.24, "b": 12.697, "c": 8.25, "beta": 107.36}, "sites": [["Rb", "2a", 0, 0, 0], ["Rb", "4g", 0, 0.3282, 0], ["Pu", "4h", 0, 0.1657, 0.5], ["Zr", "2d", 0, 0.5, 0.5], ["Se", "4i", 0.2515, 0, 0.6994], ["Se", "8j", 0.2217, 0.3439, 0.6966]], "relaxed_in": "r²SCAN+rVV10", "before_relaxation": {"source": "a calculated one from the Alexandria database", "space_group": "C2/m", "cell": {"a": 7.296, "b": 12.637, "c": 8.352, "beta": 106.96}, "sites": [["Rb", "2a", 0, 0, 0], ["Rb", "4g", 0, 0.3304, 0], ["Pu", "4h", 0, 0.1664, 0.5], ["Zr", "2d", 0, 0.5, 0.5], ["Se", "4i", 0.2488, 0, 0.695], ["Se", "8j", 0.223, 0.3417, 0.6942]]}}, "values": {"formation_energy_eV_per_atom": -1.731, "energy_above_hull_meV_per_atom": 12, "cohesive_energy_eV_per_atom": 4.41, "band_gap_eV": 0.0, "states_at_fermi_level_per_eV_per_atom": 0.49, "unenhanced_sommerfeld_coefficient_mJ_per_K2_per_mol_of_atoms": 1.15, "density_g_per_cm3": 6.01, "volume_Å3_per_atom": 30.16, "magnetic_order": "ferromagnetic", "kind_of_order_is_decided_in_this_method": false, "net_moment_μB_per_formula_unit": 11.0, "formation_energy_with_spin_orbit_eV_per_atom": -1.711, "band_gap_with_spin_orbit_eV": 0.0, "states_at_fermi_level_with_spin_orbit_per_eV_per_atom": 0.46, "dimensions_of_bonding": 3, "is_polar": false, "nearest_neighbours_Å": {"Zr–Se": 2.75, "Pu–Se": 2.94, "Rb–Se": 3.35}, "neighbours": {"Rb1": "6 Se (4 at 3.35 and 2 at 3.49 Å) [RbSe₆ octahedron, angles 72 to 108°]", "Rb2": "6 Se (2 at 3.36, 2 at 3.39 and 2 at 3.48 Å) [RbSe₆ octahedron, angles 72 to 106°]", "Pu": "6 Se (4 at 2.94 and 2 at 2.96 Å) [PuSe₆ octahedron, angles 80 to 96°]", "Zr": "6 Se (4 at 2.75 and 2 at 2.78 Å) [ZrSe₆ octahedron]", "Se1": "1 Zr at 2.78 Å, 2 Pu at 2.94 Å and 3 Rb (2 at 3.39 and 1 at 3.49 Å)", "Se2": "1 Zr at 2.75 Å, 2 Pu at 2.94 and 2.96 Å and 3 Rb (1 at 3.35, 1 at 3.36 and 1 at 3.48 Å)"}, "lowest_mixture_of_other_formulas": [{"formula": "RbPuSe2", "space_group": "R-3m", "share_of_atoms": 0.667, "formation_energy_eV_per_atom": -1.82, "structure_is_by_analogy": true}, {"formula": "Rb2ZrSe3", "space_group": "Cmcm", "share_of_atoms": 0.25, "formation_energy_eV_per_atom": -1.586, "structure_is_by_analogy": true}, {"formula": "ZrSe", "space_group": "P-6m2", "share_of_atoms": 0.083, "formation_energy_eV_per_atom": -1.592, "structure_is_from": "the Materials Project"}], "energy_above_that_mixture_meV_per_atom": 12}, "notes_on_the_results": {"notes": ["Through its 6 Se, Pu shares edges with 3 Pu and 3 Zr. Through its 6 Se, Zr shares edges with 6 Pu. That count leaves out Rb.", "The magnetic order is undecided, since the lowest states are too close to rank with confidence."]}, "run_times": {"relaxation_and_ground_state": ["The learned potential PET-OMat, first guess at the structure, which DFT may not use (12 atoms): 11 s on 4 vCPUs (AMD EPYC).", "r²SCAN+rVV10 single point (12 atoms, 24 k-points, spin-polarised): 10 min on 4 vCPUs (Intel Xeon).", "r²SCAN+rVV10 single point, 17 runs (spin-polarised): from 41 s (12 atoms, 144 k-points, light settings) to 11 min (48 atoms, 36 k-points, light settings) on 16 vCPUs, summing to 49 min.", "r²SCAN+rVV10 single point (48 atoms, 96 k-points, spin-polarised): 61 min on 32 vCPUs (Intel Xeon).", "r²SCAN+rVV10 relaxation, 2 runs (spin-polarised): 9.1 min (12 atoms, 5×5×5 k-mesh, 6 steps) and 54 min (48 atoms, 30 k-points, 5 steps) on 16 vCPUs (Intel Xeon).", "r²SCAN+rVV10 single point with band energies, 3 runs (12 atoms, 384 k-points, spin-polarised): from 3.5 min (bands at 17 k-points) to 5.7 min (bands at 21 k-points) on 16 vCPUs, summing to 14 min.", "r²SCAN+rVV10 single point with density of states (12 atoms, 4×4×4 k-mesh, 8×8×8 k-mesh for the density of states, spin-polarised): 84 s on 16 vCPUs (Intel Xeon).", "r²SCAN+rVV10+SOC single point with density of states (12 atoms, 4×4×4 k-mesh, 8×8×8 k-mesh for the density of states): 8.7 min on 16 vCPUs (AMD EPYC).", "Together these used 69 vCPU-hours."]}}